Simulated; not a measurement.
{"formula": "Ca2Ni4PdAs3", "space_group": "P-4m2", "property": "Bader charges", "method": {"name": "r²SCAN, with Bader's analysis of the density", "program": "our DFT code", "known_error": "In our tests on over 100 crystals, our DFT code's and VASP's mean charges of an element differed by 0.01 e in the median, and by about 0.3 e at most, in perchlorates, where our DFT code's match a calculation with all the electrons."}, "notes": ["Sites are numbered by element in the order of the structure's list, and are given only where an element's atoms differ by 0.05 e or more.", "A Bader charge is not an oxidation state: in a salt it's usually smaller, and in an alloy it also counts how the atoms share the space.", "Our own script averages the atoms' charges, and gives any maximum of the density on a bond between two like atoms of a non-metal or metalloid to those atoms.", "Electrons between the atoms, as in an electride, count as an atom's unless the density has a maximum there."], "structure": {"cell": {"a": 4.057, "c": 9.765}, "sites": [["Ca", "2g", 0, 0.5, 0.2505], ["Ni", "1a", 0, 0, 0], ["Ni", "1b", 0.5, 0.5, 0], ["Ni", "2g", 0, 0.5, 0.6383], ["Pd", "1c", 0.5, 0.5, 0.5], ["As", "1d", 0, 0, 0.5], ["As", "2g", 0, 0.5, 0.8715]], "relaxed_in": "r²SCAN", "starting_structure": "a calculated one from the Alexandria database"}, "values": {"mean_charges_e": {"Ca": 1.41, "Ni": -0.1, "Pd": -0.48, "As": -0.64}, "charges_of_unlike_sites_e": {"Ni1": -0.03, "Ni2": -0.03, "Ni3": -0.17, "As1": -0.52, "As2": -0.71}, "mean_basin_volumes_Å3": {"Ca": 12.8, "Ni": 13.8, "Pd": 18.6, "As": 20.4}}, "ground_state": {"method": "r²SCAN", "program": "our DFT code", "energy_above_hull_meV_per_atom": 61, "magnetic_order": "none"}, "run_times": {"this_property": ["Our DFT code, r²SCAN single point with Bader charges (10 atoms, 576 k-points): 59 s on 4 vCPUs (AMD EPYC)."]}}